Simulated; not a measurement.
{"step": "CHNH* → HCN* + H*", "face": "HfN(100)", "about": "Part of a network of reactions for the thermal atomic layer deposition of HfN on itself. The slab was cut from the crystal at rev-vdW-DF2's lattice (a = 4.529 Å), and is 6.9 Å thick, with its lowest 50% of atoms held and Hf and N outermost. In rev-vdW-DF2 it had the lowest surface energy of 6 endings with the film's own formula, of 6 low-index faces that aren't polar, each in its smallest cell. In rev-vdW-DF2's tests of this slab with Cl, CO and an adatom, a finer k-mesh than the energies' moved an energy of adsorption by up to 0.02 eV (1.1%), a wider cell (where the site was the same) by 0.01 eV (0.6%), and more held layers by 0.07 eV (3.0%), where the percentages are of those energies' mean size. Its low work function can bring the program's warning of density in the vacuum, but 7.5 Å more vacuum moved the energies of NH₃, NH₂ and Br by at most 0.001 eV (0.1% of their binding). Vibrations are taken on a rigid slab, so by the reduced mass the stretch of a bond to one of its N, other than H's, can be a quarter or more too low.", "method": "Plane-wave PAW DFT in our DFT code. rev-vdW-DF2 made the structures and vibrations, from starts that learned potentials proposed, and r²SCAN+rVV10, optB88-vdW and RPBE are single points on those structures. optB88-vdW is close kin to rev-vdW-DF2, so their agreement shows little, and RPBE has no dispersion, so it binds large fragments too weakly. A star marks what is adsorbed. Each fragment is alone in its cell on a clean face, where a film that grows is crowded and rough. Energies are electronic, with no zero-point energy unless they say so. The slab is Hf40N40, with its lowest 40 atoms held, in a cell of 1.03 nm² by 22.5 Å, with a dipole correction. Its k-mesh is 2×2 shifted for structures and 3×3 for energies, which are extrapolated from a Gaussian smearing of 0.2 eV. Each energy had a search for lower electronic states. rev-vdW-DF2's also tested for a magnet, and the other methods have spin only where it found one. Wavenumbers are with the slab held still, so by the reduced mass the stretch of a bond to one of its atoms is too low, by up to about half where that atom is much the lighter. Reactants and products are each at their lowest found, and apart, from runs that aren't among those timed here. Atoms count as bonded within 1.22 times the sum of their covalent radii plus 0.1 Å, and hollows of different stacking aren't told apart.", "search": "The learned potential PET-MAD began 18 scans and 40 guesses with the bonds half made, and refined the lowest, which it also tried at 24 other places. Another learned potential climbed from 32 copies of the lowest tops. DFT tried 1 of the lowest paths, and a lower one may exist. Moves between sites and conformers are taken to be faster than the step. One calculator jumped between all these structures, which is the likely cause of any warning on its trajectory's energy.", "known_errors": ["Against 15 barriers of small molecules on Ru, Rh, Ir and NiAl, derived from measurements (three are those of functionals that match molecular beams, one of them RPBE), the mean absolute error was 0.41 eV (46% of the mean size) in rev-vdW-DF2, 0.50 (55%) in r²SCAN+rVV10, 0.35 (39%) in optB88-vdW and 0.16 (18%) in RPBE. On average rev-vdW-DF2 put the 7 from the gas 0.56 eV (77%) too low, the 5 splittings on the surface 0.29 eV (31%) too low and the 3 recombinations 0.28 eV (22%) too high. In rev-vdW-DF2, 29 differences between them of over 0.2 eV (0.87 on average) were 58% off, and 86% had the right sign. So rev-vdW-DF2 missed our pass mark (0.2 eV and 25%, with differences under 50% off and 85% right in sign). RPBE met it. Trends between faces are barely tested. No measured case had a halogen, a precursor or a large ligand, or was on Mo or a silicide.", "A random 162 steps were searched again on PET-MAD alone, about three times as hard and from another seed. In rev-vdW-DF2 its top was over 0.1 eV lower (about 14% of a typical barrier) in 24, and that much higher in 11. Only 10 of the lower ones were converged saddles that lead to the products, and those were at most 0.5 eV lower.", "As a test of the program alone, VASP made r²SCAN+rVV10 single points on the same structures for 1099 steps of smaller fragments without spin. Its barriers differed from our DFT code's by a mean 0.004 eV (0.6% of their mean size), and by at most 0.03."], "outcome": "The top is a saddle that was converged on DFT's forces, with a negative curvature along its mode. DFT relaxations from its two sides gave the structures before and after it. Those could stop at 0.05 eV/Å, so either may be a shelf and no true minimum.", "top_above_the_reactants_eV": {"rev-vdW-DF2": 1.4, "r²SCAN+rVV10": 1.3, "optB88-vdW": 1.38, "RPBE": 1.45, "range": "0.15 eV, 11% of their mean size (0.10 eV without RPBE)"}, "reaction_energy_eV": {"rev-vdW-DF2": 0.09, "r²SCAN+rVV10": -0.16, "optB88-vdW": -0.03, "RPBE": 0.04, "range": "0.25 eV, of values near zero (0.25 eV without RPBE)", "signs": "differ"}, "rates": {"about": "By transition-state theory, at kT/h over the highest in free energy of the top and the two sides, with no tunnelling, diffusion or count of equivalent paths. Where two fragments meet, a constant is per site, and is to be multiplied by both coverages. The adsorbate's atoms vibrate harmonically on a rigid slab, with imaginary modes and those under 50 cm⁻¹ raised to that, which understates the entropy of what is loosely bound.", "°C": [200, 300, 400], "forward": {"rev-vdW-DF2_zero_point_change_to_the_top_eV": -0.18, "rev-vdW-DF2_prefactor_over_the_top_at_300_°C_per_s": "6.4e+12", "log10_rate_constant_per_s": {"rev-vdW-DF2": [-0.3, 2.1, 3.7], "r²SCAN+rVV10": [0.8, 3.0, 4.5], "optB88-vdW": [0.0, 2.3, 3.9], "RPBE": [-0.8, 1.6, 3.4], "range": [1.6, 1.4, 1.1], "range_without_RPBE": [1.1, 0.9, 0.8]}}, "backward": {"rev-vdW-DF2_zero_point_change_to_the_top_eV": -0.01, "rev-vdW-DF2_prefactor_over_the_top_at_300_°C_per_s": "4.6e+12", "log10_rate_constant_per_s": {"rev-vdW-DF2": [-1.2, 1.2, 2.9], "r²SCAN+rVV10": [-2.8, -0.1, 1.8], "optB88-vdW": [-2.3, 0.3, 2.2], "RPBE": [-2.3, 0.3, 2.2], "range": [1.6, 1.3, 1.1], "range_without_RPBE": [1.6, 1.3, 1.1]}}}, "in_rev-vdW-DF2": {"apart": {"CHNH*": "C to 1 Hf; N to 1 Hf", "HCN*": "C to 1 Hf; N to 2 Hf", "H*": "H to 1 Hf"}, "along_the_path": {"before": {"eV_against_the_top_on_the_structures_mesh": -1.42, "parting_N3–H4_Å": 1.03, "bonded": "C to 1 Hf; N to 1 Hf"}, "top": {"eV_against_the_top_on_the_structures_mesh": 0.0, "parting_N3–H4_Å": 1.38, "bonded": "C to 1 Hf; N to 2 Hf; H to 1 Hf"}, "after": {"eV_against_the_top_on_the_structures_mesh": -1.34, "parting_N3–H4_Å": 3.58, "bonded": "C to 1 Hf; N to 2 Hf; H to 1 Hf"}}, "at_the_top": {"bonds_to_the_slab_Å": {"C1–Hf(s)": [2.16], "N3–Hf(s)": [2.1, 2.4], "H4–Hf(s)": [2.01]}, "own_bonds_Å": {"C1–H2": 1.1, "C1–N3": 1.33}, "bader_charge_e": -1.3, "bader_charges_e": {"C1": -0.0, "H2": 0.01, "N3": -1.21, "H4": -0.1}, "work_function_eV": {"clean": 2.87, "with_it": 3.3}, "d_band_centre_of_the_bonded_atoms_when_clean_eV": 1.44, "largest_move_of_a_slab_atom_Å": 0.43, "wavenumbers_cm-1": "1083i 151 268 392 464 531 631 783 1094 1290 1374 2945", "structure_Å": "C1 0.00 0.00 2.35; H2 -0.18 -0.03 3.43; N3 1.13 0.50 1.86; H4 2.22 -0.33 1.78; Hf(s) -0.57 -0.10 0.27; Hf(s) 2.30 0.85 0.15"}}, "run_times": ["a search for a fragment's poses with the learned potential PET-MAD (84 atoms): 178 s on 16 vCPUs (AMD EPYC).", "a search for a step's saddles with the learned potential PET-MAD (84 atoms): 1,061 s on 16 vCPUs (Intel Xeon).", "rev-vdW-DF2 search for a saddle and its ends in our DFT code, with the learned potential PET-MAD choosing the steps (84 atoms): 625 s on 16 vCPUs (AMD EPYC).", "rev-vdW-DF2 relaxation of a slab in our DFT code (80 atoms): 41 s on 16 vCPUs (AMD EPYC).", "rev-vdW-DF2 single point on a slab in our DFT code, with a search for lower electronic states, 3 runs (80 to 84 atoms): 29 to 774 s each on 16 vCPUs (AMD EPYC, Intel Xeon).", "r²SCAN+rVV10 single point on a slab in our DFT code, with a search for lower electronic states, 2 runs (80 to 84 atoms): 399 to 474 s each on 16 vCPUs (Intel Xeon).", "optB88-vdW single point on a slab in our DFT code, with a search for lower electronic states, 2 runs (80 to 84 atoms): 128 to 164 s each on 16 vCPUs (Intel Xeon).", "RPBE single point on a slab in our DFT code, with a search for lower electronic states, 2 runs (80 to 84 atoms): 51 to 127 s each on 16 vCPUs (AMD EPYC, Intel Xeon).", "searches for saddles and their ends with a learned potential, and not DFT (84 atoms): 19 s on one shared H100.", "rev-vdW-DF2 force constants of an adsorbate by finite differences in our DFT code (84 atoms): 379 s on 16 vCPUs (AMD EPYC)."]}